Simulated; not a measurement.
{"formula": "GdRhO3", "space_group": "Pnma", "property": "effective masses", "method": {"name": "r²SCAN without spin–orbit coupling or phonons, as the bare bands' conductivity masses, averaged over each edge's carriers at 300 K", "program": "The DFT code and BoltzTraP2 26.3.1", "known_error": "We have no test on magnets, whose masses depend strongly on the functional."}, "notes": ["A carrier's mass is the harmonic mean over directions.", "The distance to the next band is the least at one k-point, among the states within 0.1 eV of the edge.", "Spin–orbit coupling on its heavy atoms can change the masses markedly.", "The moments are held in their order, which a real crystal may have lost at 300 K. Another order, even of nearly the same energy, can halve or double a heavy mass.", "Values are capped at 50 mₑ. A heavier mass is only rough, and the interpolation's noise can make it far too light.", "The remaining notes are on the crystal's structure and ground state.", "r²SCAN can choose the wrong magnetic order, or give one to a crystal that really has none."], "caution": "Some of these results are doubtful; see the notes after them.", "values": {"electron_mass_mₑ": 2.7, "electron_masses_by_direction_mₑ": {"along a": 1.8, "along c": 1.9, "along b": "over 50"}, "electron_density_of_states_mass_mₑ": 7.2, "effective_density_of_conduction_states_at_300_K_per_cm3": 4.8e+20, "conduction_bottom_at": "Γ", "distance_to_the_next_conduction_band_of_its_spin_eV": 0.0, "hole_mass_mₑ": 2.4, "hole_masses_by_direction_mₑ": {"along b": 1.5, "along a": 3.1, "along c": 4.0}, "hole_density_of_states_mass_mₑ": 2.4, "effective_density_of_valence_states_at_300_K_per_cm3": 9.2e+19, "valence_top_at": "Γ", "distance_to_the_next_valence_band_of_its_spin_eV": 0.12}, "structure": {"cell": {"a": 5.788, "b": 7.657, "c": 5.274}, "sites": [["Gd", "4c", 0.0814, 0.25, 0.4719], ["Rh", "4a", 0, 0, 0], ["O", "4c", 0.4556, 0.25, 0.624], ["O", "8d", 0.1925, 0.5581, 0.6797]], "relaxed_in": "r²SCAN", "starting_structure": "a calculated one from the Open Quantum Materials Database"}, "ground_state": {"method": "r²SCAN", "program": "dft", "energy_above_hull_meV_per_atom": 0, "magnetic_order": "antiferromagnetic", "kind_of_order_is_decided_in_this_method": false}, "notes_on_the_results": {"notes": ["Electrons, whose edge lies at Γ: 1.78 mₑ along a, 1.90 along c and over 260 along b, with a harmonic mean of 2.75. Their density-of-states mass, with all bands and valleys, is 7.18 mₑ. Two bands of one spin meet at the edge, to within 5 meV.", "The gap of these bands, 1.09 eV, is well under HSE06's, 2.49, but HSE06 can overstate the gaps of such compounds, so either may be the nearer.", "The remaining notes are on the crystal's structure and ground state.", "The magnetic order is undecided, since the lowest states are too close to rank with confidence.", "At its size, the gap in r²SCAN is typically 20 to 40% too narrow, by our tests, and can be under half the real one."]}, "run_times": {"this_property": ["r²SCAN single point with band energies, 5 runs (20 atoms, 180 k-points, spin-polarised): from 63 s (bands at 261 k-points) to 2.8 min (bands at 320 k-points) on 16 vCPUs (Intel Xeon), summing to 8.8 min.", "BoltzTraP2, band interpolation and Boltzmann transport (20 atoms, 16 bands, 561 irreducible k-points): 5 s on 4 vCPUs (AMD EPYC).", "Together these used 2.3 vCPU-hours."]}}